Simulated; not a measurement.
{"material": "amorphous SiO₂/largely crystalline HfO₂ with an oxide layer of 75% Mg and 25% Zr", "family": "dipole layers between amorphous silica and largely crystalline hafnia", "design": {"dopant": "Zr", "codopant": "Mg", "share": 75}, "added_cations_1e14_per_cm2": {"Mg": 5.44, "Zr": 1.81}, "method": "Learned potentials made this structure. NEP89 quenched the two films, and PET-MAD relaxed them, and then, with every mass set to 25 u, melted the middle of the stack at 5000 K, held it at 3200 K for 4.5 ps, cooled it to 1400 K in 9 ps and then to 100 K, and relaxed it. r²SCAN at 500 eV (PAW, Γ point, dipole correction) then relaxed it for up to 12 steps, towards 0.12 eV/Å. Atoms tagged 0 stayed where the potentials put them, and those tagged 2 moved as one body. The undoped stacks' and crystalline oxides' values were calculated beforehand in the DFT code, with the same PAW files. A threshold shift is the vacuum step of a blank, which is the same stack with a layer of HfO₂, less this stack's.", "check_against_measurements": "This method missed its check: for six elements, differences between mean shifts were 0.32 V off, where 0.25 was allowed and predicting no change gives 0.44. That supports a large change's direction, and not its size. The other quantities are unchecked. No measured shift was compared for Zr.", "limits": "There is no silicon channel, gate metal or fixed charge, and the layer was put at the interface by hand. The potentials have no explicit long-range electrostatics. PET-MAD's energies favour large dipoles more than r²SCAN's do, so it probably exaggerates differences between layers. The slab's free faces can set its gap. The melt's height is fixed by an assumed volume for each oxide, which the added thickness mostly repeats.", "note": "This is one small glass. Its step scatters from glass to glass by 0.6 to 1.2 V, depending on the layer, so only the mean of many is a prediction. A state's shares are as the DFT code divides it among the atoms, and another division would give other shares.", "zero_of_the_shifts": "The blank only adds HfO₂ to HfO₂, which should shift nothing, yet its vacuum step lies 0.26 ± 0.05 V from that of the stack with no layer, for an unknown cause. So the zero of these shifts is unsure by about that much, and those from the blank were mostly more negative than the measured ones. This layer's mean shift is negative from the blank and positive from the stack with no layer, so the calculation doesn't show which way it moves a threshold.", "threshold_shift_of_all_cells_V": {"mean": -0.155, "standard_error": 0.074, "cells": 128, "mean_from_the_stack_with_no_layer": 0.11}, "r2SCAN": {"vacuum_step_hafnia_less_silica_eV": -2.325, "slab_gap_eV": 3.438, "highest_filled_state_shares": {"O": 0.95, "Si": 0.04, "Hf": 0.0, "Mg": 0.01, "Zr": 0.0}, "lowest_empty_state_shares": {"O": 0.4, "Si": 0.01, "Hf": 0.58, "Mg": 0.0, "Zr": 0.0}, "threshold_shift_V": 0.68, "largest_force_left_eV_per_angstrom": 0.101, "dopants": {"Mg": {"effective_coordination_number": 3.51, "oxygen_bond_angstrom": 1.997, "share_of_its_oxygens_on_Si": 0.76, "share_of_its_oxygens_on_Hf": 0.29}, "Zr": {"effective_coordination_number": 4.27, "oxygen_bond_angstrom": 2.024, "share_of_its_oxygens_on_Si": 0.3, "share_of_its_oxygens_on_Hf": 0.7}}, "Si_O_Si_bridges": 39, "oxygens_on_one_Si": 18, "O_O_bonds": 0}, "structure_from_the_learned_potentials": {"cell_angstrom": [10.5, 10.5, 29.0], "elements": "O O O O O O Si Si Si O O O Si O Si Si Si Si O O O O O Si O O O Si O O Si O O O Si O O O Si O O Si O O O O O Si Si O Si O O O O O Si O O Si O Si O Si Si Si O O Si O O O O Hf Hf O Hf Hf O O Hf O O O Hf O O O O O O O Hf O Hf O O O O O Hf Hf O O O Hf Hf Hf O Hf O Hf O O O Hf O Hf O O O O O Hf O O O O O Hf O O Hf O Hf O O O Hf O O Hf Hf O Mg Mg Mg O Zr Mg O O Zr Mg O O O Mg O O O O", "tags": "110011000000110100011000011101011011011011000001000010111000010101010111122221121222212121222121212221222112111121121212212111122212111111112212111111111111111111", "positions_angstrom": [[2.652, 4.343, 13.428], [3.527, 4.882, 10.7], [2.245, 6.961, 6.276], [9.739, 0.756, 5.489], [1.592, 1.049, 11.492], [7.468, 9.877, 10.051], [4.377, 3.445, 7.057], [8.325, 4.834, 6.837], [2.793, 5.748, 7.204], [3.972, 4.904, 6.425], [1.731, 2.239, 9.127], [9.006, 8.667, 5.817], [5.254, 0.582, 12.263], [5.16, 10.077, 13.549], [6.05, 4.673, 9.065], [9.076, 9.848, 13.439], [5.438, 9.182, 6.893], [8.047, 7.608, 6.614], [8.058, 1.578, 7.26], [1.195, 3.646, 11.431], [3.673, 7.48, 10.988], [2.16, 9.079, 8.026], [0.265, 2.458, 7.066], [9.608, 6.411, 8.848], [4.755, 3.789, 8.617], [6.796, 4.123, 10.452], [3.441, 7.222, 13.665], [1.061, 10.032, 11.553], [3.973, 8.956, 6.218], [10.474, 4.854, 13.541], [6.451, 1.424, 7.137], [7.859, 8.888, 12.932], [1.488, 6.352, 12.104], [10.213, 9.863, 7.696], [6.873, 4.518, 12.056], [9.861, 1.986, 10.392], [1.187, 9.284, 5.619], [5.59, 6.152, 9.618], [3.24, 2.447, 16.768], [9.506, 5.06, 7.95], [9.228, 6.366, 10.392], [1.318, 4.787, 12.617], [5.422, 9.258, 8.536], [1.712, 4.614, 7.676], [3.032, 2.526, 6.943], [6.487, 8.022, 6.487], [5.645, 2.652, 6.425], [3.97, 6.208, 9.984], [9.346, 2.083, 6.4], [3.34, 6.514, 8.516], [2.411, 8.58, 6.49], [6.914, 4.845, 7.684], [7.933, 3.443, 12.788], [8.411, 7.38, 8.223], [0.669, 9.532, 10.098], [9.769, 9.224, 14.734], [0.898, 2.28, 10.571], [0.404, 7.352, 8.619], [8.251, 6.157, 5.9], [1.647, 2.975, 7.698], [6.047, 0.08, 6.334], [2.649, 7.475, 12.24], [5.942, 1.275, 8.67], [7.556, 1.968, 13.381], [10.173, 9.781, 6.075], [6.017, 10.347, 9.54], [8.738, 3.546, 5.916], [4.995, 10.463, 10.804], [0.667, 8.96, 8.64], [3.596, 1.475, 18.108], [2.006, 8.994, 12.346], [6.792, 1.242, 12.112], [0.528, 6.543, 18.878], [2.025, 4.45, 21.979], [9.022, 4.443, 21.985], [0.274, 0.308, 21.687], [0.279, 7.033, 23.08], [2.066, 5.498, 18.004], [7.649, 9.421, 17.18], [7.276, 5.559, 21.7], [9.181, 8.376, 16.417], [7.276, 0.31, 21.694], [5.528, 5.889, 23.511], [0.258, 3.03, 21.496], [3.775, 1.78, 23.08], [4.334, 2.387, 15.604], [2.023, 0.64, 23.497], [3.354, 6.463, 19.083], [5.522, 3.078, 23.464], [7.616, 7.271, 15.314], [2.034, 8.333, 23.443], [3.792, 8.282, 21.492], [0.27, 1.781, 23.079], [7.561, 5.945, 12.578], [3.783, 7.035, 23.079], [1.024, 1.163, 18.855], [9.029, 8.33, 23.457], [6.203, 2.555, 17.836], [2.029, 5.893, 23.503], [2.017, 3.08, 23.446], [5.529, 9.695, 21.975], [9.372, 5.536, 18.015], [9.025, 0.635, 23.505], [3.778, 0.31, 21.685], [5.533, 8.331, 23.455], [7.273, 8.912, 19.051], [6.283, 6.588, 16.711], [5.528, 4.444, 21.988], [6.66, 1.976, 14.686], [3.822, 3.04, 19.43], [2.093, 3.977, 19.82], [6.236, 3.33, 16.045], [5.52, 0.635, 23.503], [0.335, 9.19, 17.445], [3.344, 9.045, 17.568], [7.273, 1.781, 23.087], [8.72, 7.456, 18.401], [9.024, 9.694, 21.978], [5.836, 7.505, 18.447], [9.032, 5.888, 23.509], [3.783, 3.031, 21.498], [9.763, 6.355, 16.153], [3.78, 5.557, 21.695], [0.192, 8.452, 19.382], [8.756, 2.052, 19.082], [2.332, 6.55, 16.366], [5.432, 4.42, 12.782], [9.016, 3.078, 23.463], [7.271, 3.028, 21.502], [2.027, 9.699, 21.972], [9.056, 9.54, 19.881], [0.275, 5.556, 21.694], [3.97, 8.3, 19.31], [2.031, 9.237, 19.777], [0.069, 2.754, 19.35], [7.981, 4.223, 15.424], [2.556, 10.016, 15.373], [5.276, 5.14, 15.773], [1.93, 0.066, 17.437], [5.436, 4.088, 19.886], [0.273, 8.28, 21.494], [7.281, 7.035, 23.086], [7.312, 3.395, 19.272], [7.282, 8.279, 21.497], [3.709, 0.862, 14.396], [8.01, 7.523, 11.297], [8.624, 0.672, 10.779], [9.044, 4.5, 19.829], [3.204, 8.155, 15.585], [6.347, 8.657, 14.232], [10.029, 9.983, 12.136], [3.351, 3.893, 17.533], [8.825, 5.525, 14.346], [4.186, 5.332, 14.064], [4.16, 1.704, 12.638], [1.871, 1.804, 16.297], [7.358, 5.006, 17.823], [3.786, 3.506, 11.969], [0.334, 4.125, 17.825], [5.168, 7.942, 15.671], [5.528, 9.617, 19.848], [8.769, 0.939, 13.675]]}, "structure_after_r2SCAN": {"cell_angstrom": [10.5, 10.5, 29.0], "elements": "O O O O O O Si Si Si O O O Si O Si Si Si Si O O O O O Si O O O Si O O Si O O O Si O O O Si O O Si O O O O O Si Si O Si O O O O O Si O O Si O Si O Si Si Si O O Si O O O O Hf Hf O Hf Hf O O Hf O O O Hf O O O O O O O Hf O Hf O O O O O Hf Hf O O O Hf Hf Hf O Hf O Hf O O O Hf O Hf O O O O O Hf O O O O O Hf O O Hf O Hf O O O Hf O O Hf Hf O Mg Mg Mg O Zr Mg O O Zr Mg O O O Mg O O O O", "tags": "110011000000110100011000011101011011011011000001000010111000010101010111122221121222212121222121212221222112111121121212212111122212111111112212111111111111111111", "positions_angstrom": [[2.57, 4.434, 13.341], [3.546, 4.989, 10.722], [2.245, 6.961, 6.276], [9.739, 0.756, 5.489], [1.466, 1.142, 11.54], [7.422, 9.827, 10.075], [4.377, 3.445, 7.057], [8.325, 4.834, 6.837], [2.793, 5.748, 7.204], [3.972, 4.904, 6.425], [1.731, 2.239, 9.127], [9.006, 8.667, 5.817], [5.172, 0.651, 12.193], [5.019, 10.186, 13.497], [6.05, 4.673, 9.065], [8.984, 9.917, 13.306], [5.438, 9.182, 6.893], [8.047, 7.608, 6.614], [8.058, 1.578, 7.26], [1.104, 3.75, 11.332], [3.66, 7.592, 10.905], [2.16, 9.079, 8.026], [0.265, 2.458, 7.066], [9.608, 6.411, 8.848], [4.755, 3.789, 8.617], [6.763, 4.128, 10.448], [3.426, 7.316, 13.549], [1.001, 10.104, 11.528], [3.973, 8.956, 6.218], [10.409, 5.001, 13.44], [6.451, 1.424, 7.137], [7.733, 8.994, 12.855], [1.459, 6.453, 11.99], [10.213, 9.863, 7.696], [6.836, 4.588, 12.03], [9.808, 2.036, 10.288], [1.187, 9.284, 5.619], [5.615, 6.18, 9.604], [3.114, 2.659, 16.559], [9.506, 5.06, 7.95], [9.201, 6.41, 10.387], [1.25, 4.893, 12.512], [5.422, 9.258, 8.536], [1.712, 4.614, 7.676], [3.032, 2.526, 6.943], [6.487, 8.022, 6.487], [5.645, 2.652, 6.425], [3.998, 6.282, 9.963], [9.346, 2.083, 6.4], [3.34, 6.514, 8.516], [2.411, 8.58, 6.49], [6.914, 4.845, 7.684], [7.904, 3.504, 12.711], [8.411, 7.38, 8.223], [0.734, 9.605, 10.058], [9.714, 9.317, 14.589], [0.835, 2.342, 10.531], [0.404, 7.352, 8.619], [8.251, 6.157, 5.9], [1.647, 2.975, 7.698], [6.047, 0.08, 6.334], [2.617, 7.572, 12.142], [5.942, 1.275, 8.67], [7.51, 2.028, 13.263], [10.173, 9.781, 6.075], [5.983, 10.348, 9.537], [8.738, 3.546, 5.916], [4.933, 10.457, 10.767], [0.667, 8.96, 8.64], [3.504, 1.692, 17.888], [1.961, 9.079, 12.328], [6.706, 1.305, 12.02], [0.43, 6.79, 18.707], [1.866, 4.673, 21.788], [8.863, 4.667, 21.794], [0.114, 0.531, 21.497], [0.119, 7.256, 22.89], [1.93, 5.734, 17.791], [7.505, 9.634, 17.001], [7.117, 5.782, 21.51], [9.042, 8.578, 16.279], [7.117, 0.533, 21.504], [5.368, 6.113, 23.321], [0.098, 3.253, 21.306], [3.615, 2.003, 22.89], [4.205, 2.594, 15.389], [1.864, 0.863, 23.307], [3.26, 6.669, 18.847], [5.362, 3.301, 23.274], [7.485, 7.435, 15.226], [1.874, 8.556, 23.253], [3.633, 8.505, 21.301], [0.11, 2.005, 22.889], [7.49, 6.041, 12.497], [3.624, 7.258, 22.889], [0.959, 1.45, 18.685], [8.87, 8.554, 23.267], [6.118, 2.788, 17.612], [1.87, 6.116, 23.313], [1.857, 3.303, 23.256], [5.369, 9.918, 21.785], [9.258, 5.786, 17.878], [8.866, 0.858, 23.314], [3.618, 0.533, 21.495], [5.374, 8.555, 23.264], [7.124, 9.153, 18.87], [6.137, 6.75, 16.588], [5.368, 4.667, 21.797], [6.634, 2.02, 14.582], [3.644, 3.248, 19.234], [1.943, 4.231, 19.644], [6.126, 3.47, 15.799], [5.36, 0.858, 23.312], [0.186, 9.451, 17.288], [3.203, 9.257, 17.39], [7.113, 2.004, 22.896], [8.63, 7.713, 18.277], [8.865, 9.917, 21.787], [5.717, 7.718, 18.32], [8.872, 6.111, 23.318], [3.623, 3.254, 21.308], [9.664, 6.577, 16.024], [3.621, 5.78, 21.505], [0.042, 8.693, 19.203], [8.632, 2.309, 18.895], [2.178, 6.79, 16.165], [5.414, 4.456, 12.803], [8.856, 3.301, 23.272], [7.111, 3.251, 21.311], [1.867, 9.922, 21.781], [8.904, 9.792, 19.706], [0.115, 5.779, 21.504], [3.836, 8.512, 19.12], [1.887, 9.472, 19.597], [-0.056, 3.004, 19.16], [7.864, 4.424, 15.298], [2.395, 10.209, 15.209], [5.153, 5.303, 15.658], [1.801, 0.283, 17.251], [5.269, 4.267, 19.69], [0.113, 8.504, 21.304], [7.121, 7.258, 22.896], [7.174, 3.636, 19.067], [7.123, 8.502, 21.306], [3.527, 1.038, 14.233], [7.899, 7.681, 11.072], [8.58, 0.713, 10.655], [8.914, 4.735, 19.666], [3.09, 8.365, 15.391], [6.234, 8.787, 14.147], [9.934, 9.962, 11.997], [3.182, 4.1, 17.338], [8.766, 5.708, 14.231], [4.096, 5.448, 13.965], [4.084, 1.79, 12.496], [1.746, 2.008, 16.088], [7.254, 5.277, 17.706], [3.762, 3.593, 11.934], [0.203, 4.372, 17.645], [5.035, 8.125, 15.586], [5.373, 9.859, 19.662], [8.75, 1.022, 13.509]]}, "run_times": ["melt and quench of 2 cells with the learned potential PET-MAD, 64 runs (162 atoms): 2,016 to 4,498 s each on 4 vCPUs (AMD EPYC, Intel Xeon).", "r²SCAN relaxation, 128 runs (162 atoms): 100 to 1,011 s each on 16 vCPUs (AMD EPYC, Intel Xeon).", "HSE06 single point, 4 runs (162 atoms): 415 to 846 s each on 16 vCPUs (AMD EPYC, Intel Xeon)."]}